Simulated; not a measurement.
{"material": "amorphous SiO₂/largely crystalline HfO₂ with an oxide layer of 75% B and 25% In", "family": "dipole layers between amorphous silica and largely crystalline hafnia", "design": {"dopant": "B", "codopant": "In", "share": 25}, "added_cations_1e14_per_cm2": {"B": 5.44, "In": 1.81}, "method": "Learned potentials made this structure. NEP89 quenched the two films, and PET-MAD relaxed them, and then, with every mass set to 25 u, melted the middle of the stack at 5000 K, held it at 3200 K for 4.5 ps, cooled it to 1400 K in 9 ps and then to 100 K, and relaxed it. r²SCAN at 500 eV (PAW, Γ point, dipole correction) then relaxed it for up to 12 steps, towards 0.12 eV/Å. Atoms tagged 0 stayed where the potentials put them, and those tagged 2 moved as one body. The undoped stacks' and crystalline oxides' values were calculated beforehand in the DFT code, with the same PAW files. A threshold shift is the vacuum step of a blank, which is the same stack with a layer of HfO₂, less this stack's.", "check_against_measurements": "This method missed its check: for six elements, differences between mean shifts were 0.32 V off, where 0.25 was allowed and predicting no change gives 0.44. That supports a large change's direction, and not its size. The other quantities are unchecked. No measured shift was compared for B. No measured shift was compared for In.", "limits": "There is no silicon channel, gate metal or fixed charge, and the layer was put at the interface by hand. The potentials have no explicit long-range electrostatics. PET-MAD's energies favour large dipoles more than r²SCAN's do, so it probably exaggerates differences between layers. The slab's free faces can set its gap. The melt's height is fixed by an assumed volume for each oxide, which the added thickness mostly repeats.", "note": "This is one small glass. Its step scatters from glass to glass by 0.6 to 1.2 V, depending on the layer, so only the mean of many is a prediction. A state's shares are as the DFT code divides it among the atoms, and another division would give other shares.", "zero_of_the_shifts": "The blank only adds HfO₂ to HfO₂, which should shift nothing, yet its vacuum step lies 0.26 ± 0.05 V from that of the stack with no layer, for an unknown cause. So the zero of these shifts is unsure by about that much, and those from the blank were mostly more negative than the measured ones. This layer's mean shift is negative from the blank and positive from the stack with no layer, so the calculation doesn't show which way it moves a threshold.", "threshold_shift_of_all_cells_V": {"mean": -0.153, "standard_error": 0.076, "cells": 126, "mean_from_the_stack_with_no_layer": 0.111}, "r2SCAN": {"vacuum_step_hafnia_less_silica_eV": -0.667, "slab_gap_eV": 3.386, "highest_filled_state_shares": {"O": 0.95, "Si": 0.0, "Hf": 0.05, "In": 0.0, "B": 0.0}, "lowest_empty_state_shares": {"O": 0.52, "Si": 0.01, "Hf": 0.05, "In": 0.38, "B": 0.04}, "threshold_shift_V": -0.96, "largest_force_left_eV_per_angstrom": 0.098, "dopants": {"B": {"effective_coordination_number": 2.97, "oxygen_bond_angstrom": 1.371, "share_of_its_oxygens_on_Si": 0.19, "share_of_its_oxygens_on_Hf": 0.62}, "In": {"effective_coordination_number": 4.69, "oxygen_bond_angstrom": 2.125, "share_of_its_oxygens_on_Si": 0.12, "share_of_its_oxygens_on_Hf": 0.88}}, "Si_O_Si_bridges": 46, "oxygens_on_one_Si": 4, "O_O_bonds": 0}, "structure_from_the_learned_potentials": {"cell_angstrom": [10.5, 10.5, 29.0], "elements": "O O O Si O Si Si Si O O O O O O Si O Si Si O O O O O O Si O Si O O Si Si Si O Si O O O Si Si O O O O O O O O Si O O O Si O Si O O O O O O Si O Si O Si O Si O Si O Si O O O O O O O Hf O O O O O O Hf Hf Hf O Hf O Hf O O Hf O O O O O O O O O O Hf O O Hf O O O O Hf O Hf Hf O O O O Hf O Hf O O Hf O O O Hf Hf O O Hf Hf Hf Hf O Hf Hf O O Hf O In B B B In B O O O B O O O O B O O O O", "tags": "10100011111111100111100011000101010111110011101110101110000000100111000011211211212212221111122212121121122211221111222221211221111121222221222111111111111111111111", "positions_angstrom": [[5.806, 7.611, 11.485], [4.009, 0.845, 5.868], [1.531, 1.533, 11.913], [4.506, 9.771, 5.983], [3.148, 3.468, 6.336], [2.521, 4.906, 6.932], [3.276, 4.892, 9.857], [9.066, 2.957, 9.43], [5.19, 9.745, 12.618], [9.925, 5.659, 11.031], [10.19, 2.17, 13.435], [10.316, 9.21, 12.306], [2.015, 5.66, 10.454], [8.506, 7.293, 12.399], [5.378, 0.731, 13.18], [4.399, 2.02, 8.228], [7.486, 9.611, 6.174], [3.976, 2.096, 9.769], [3.851, 1.283, 12.986], [3.44, 0.714, 10.413], [7.629, 9.632, 11.902], [7.993, 0.663, 6.033], [10.472, 0.589, 6.418], [8.596, 8.468, 5.76], [6.135, 9.185, 11.454], [7.318, 5.806, 10.519], [9.773, 7.464, 6.316], [3.448, 8.718, 5.272], [9.188, 4.302, 8.446], [2.803, 0.593, 11.908], [3.411, 1.947, 6.931], [8.458, 5.843, 11.697], [0.634, 7.739, 5.427], [0.443, 2.697, 12.072], [2.069, 1.305, 7.589], [2.392, 9.537, 12.204], [1.272, 6.989, 12.493], [8.902, 8.695, 11.713], [0.937, 5.616, 11.639], [7.785, 3.005, 10.418], [2.666, 6.396, 6.224], [0.243, 10.16, 8.813], [9.048, 8.529, 10.098], [2.954, 3.316, 10.08], [1.036, 4.188, 12.407], [9.349, 5.873, 6.243], [5.863, 9.771, 9.961], [1.211, 8.489, 11.828], [1.116, 8.219, 10.217], [8.902, 1.745, 8.312], [5.316, 2.592, 10.424], [9.834, 4.478, 6.957], [4.683, 5.447, 10.436], [6.532, 2.767, 11.386], [10.229, 2.76, 10.58], [1.863, 9.152, 7.112], [10.144, 7.732, 7.893], [6.03, 9.548, 5.402], [9.42, 3.087, 6.152], [0.948, 4.583, 7.106], [9.185, 1.55, 6.711], [3.348, 5.159, 8.289], [5.868, 6.53, 10.287], [7.209, 9.273, 7.737], [2.166, 7.961, 5.998], [6.554, 1.464, 12.352], [10.397, 8.628, 9.215], [8.3, 4.79, 12.941], [1.078, 0.036, 7.473], [4.611, 9.432, 7.581], [5.838, 8.989, 8.535], [5.655, 7.423, 8.924], [0.198, 2.613, 18.043], [2.807, 1.062, 19.532], [1.618, 4.365, 23.676], [9.137, 5.554, 16.828], [0.893, 7.841, 19.991], [4.057, 0.856, 23.726], [9.984, 9.515, 16.439], [8.366, 4.48, 19.848], [1.653, 2.618, 21.719], [5.91, 1.392, 17.263], [1.617, 0.865, 23.672], [6.87, 7.859, 23.676], [0.399, 0.802, 20.158], [5.494, 4.359, 22.202], [0.246, 4.362, 22.2], [8.163, 6.108, 23.3], [5.666, 7.682, 20.083], [6.969, 2.701, 19.523], [8.331, 7.828, 19.636], [1.679, 6.009, 19.618], [8.271, 9.809, 17.359], [4.06, 4.358, 23.726], [5.494, 0.857, 22.204], [9.307, 0.861, 23.728], [5.958, 9.579, 18.323], [1.655, 9.61, 21.718], [2.585, 4.019, 18.774], [9.31, 4.36, 23.726], [0.615, 5.855, 17.832], [3.105, 3.346, 15.612], [9.626, 2.613, 21.91], [3.423, 9.253, 18.759], [1.399, 1.767, 15.129], [8.161, 9.608, 23.302], [9.631, 9.613, 21.912], [4.378, 2.608, 21.913], [7.521, 9.659, 19.622], [0.442, 4.38, 20.089], [6.904, 6.11, 21.717], [9.629, 6.11, 21.907], [3.426, 6.412, 18.872], [7.158, 6.172, 19.712], [3.763, 6.86, 16.363], [7.132, 5.09, 16.385], [8.16, 2.61, 23.303], [4.379, 9.607, 21.91], [6.906, 9.604, 21.719], [6.869, 4.362, 23.673], [1.619, 7.858, 23.67], [6.544, 10.082, 16.333], [1.655, 6.106, 21.714], [1.466, 2.535, 19.565], [10.332, 7.562, 16.254], [4.38, 6.108, 21.91], [0.243, 0.863, 22.203], [5.291, 7.355, 14.513], [0.767, 9.9, 17.762], [5.828, 4.362, 20.064], [1.566, 9.757, 19.55], [4.353, 0.578, 18.419], [9.311, 7.858, 23.723], [8.121, 1.026, 19.651], [0.246, 7.859, 22.198], [5.498, 7.857, 22.203], [2.91, 6.107, 23.298], [2.909, 2.609, 23.301], [4.059, 7.857, 23.727], [9.629, 4.179, 18.326], [2.911, 9.606, 23.3], [6.903, 2.608, 21.72], [6.866, 0.858, 23.673], [4.732, 7.772, 18.256], [5.325, 4.328, 16.788], [3.41, 4.892, 17.137], [2.504, 2.092, 15.862], [4.565, 7.663, 15.604], [0.199, 1.444, 14.518], [5.167, 2.614, 15.703], [10.216, 6.425, 16.92], [7.184, 8.847, 14.889], [7.4, 6.49, 15.002], [5.516, 1.171, 19.977], [6.686, 7.583, 14.74], [10.011, 0.374, 15.002], [4.868, 8.844, 16.314], [7.792, 3.492, 17.653], [5.764, 0.84, 14.749], [7.151, 4.2, 13.421], [6.933, 3.808, 14.712], [6.204, 3.94, 12.459], [3.22, 1.285, 16.721], [6.416, 6.482, 17.802]]}, "structure_after_r2SCAN": {"cell_angstrom": [10.5, 10.5, 29.0], "elements": "O O O Si O Si Si Si O O O O O O Si O Si Si O O O O O O Si O Si O O Si Si Si O Si O O O Si Si O O O O O O O O Si O O O Si O Si O O O O O O Si O Si O Si O Si O Si O Si O O O O O O O Hf O O O O O O Hf Hf Hf O Hf O Hf O O Hf O O O O O O O O O O Hf O O Hf O O O O Hf O Hf Hf O O O O Hf O Hf O O Hf O O O Hf Hf O O Hf Hf Hf Hf O Hf Hf O O Hf O In B B B In B O O O B O O O O B O O O O", "tags": "10100011111111100111100011000101010111110011101110101110000000100111000011211211212212221111122212121121122211221111222221211221111121222221222111111111111111111111", "positions_angstrom": [[5.742, 7.748, 11.515], [4.009, 0.845, 5.868], [1.367, 1.476, 11.978], [4.506, 9.771, 5.983], [3.148, 3.468, 6.336], [2.521, 4.906, 6.932], [3.236, 4.947, 9.867], [9.062, 2.972, 9.412], [5.199, 9.952, 12.616], [9.828, 5.62, 11.182], [9.862, 2.384, 13.187], [10.323, 9.26, 12.271], [1.885, 5.646, 10.368], [8.495, 7.408, 12.441], [5.285, 0.96, 13.176], [4.399, 2.02, 8.228], [7.486, 9.611, 6.174], [3.997, 2.105, 9.773], [3.763, 1.44, 12.816], [3.302, 0.754, 10.336], [7.627, 9.735, 11.866], [7.993, 0.663, 6.033], [10.472, 0.589, 6.418], [8.596, 8.468, 5.76], [6.112, 9.32, 11.46], [7.25, 5.898, 10.608], [9.773, 7.464, 6.316], [3.448, 8.718, 5.272], [9.188, 4.302, 8.446], [2.708, 0.635, 11.845], [3.411, 1.947, 6.931], [8.365, 5.938, 11.811], [0.634, 7.739, 5.427], [0.393, 2.75, 11.977], [2.069, 1.305, 7.589], [2.396, 9.556, 12.162], [1.264, 7.001, 12.468], [8.888, 8.775, 11.702], [0.893, 5.622, 11.637], [7.839, 3.073, 10.475], [2.666, 6.396, 6.224], [0.243, 10.16, 8.813], [9.033, 8.544, 10.093], [3.048, 3.363, 10.147], [1.096, 4.183, 12.363], [9.349, 5.873, 6.243], [5.835, 9.822, 9.936], [1.205, 8.507, 11.81], [1.105, 8.216, 10.202], [8.902, 1.745, 8.312], [5.408, 2.421, 10.402], [9.834, 4.478, 6.957], [4.587, 5.578, 10.494], [6.552, 2.815, 11.403], [10.308, 2.808, 10.447], [1.863, 9.152, 7.112], [10.144, 7.732, 7.893], [6.03, 9.548, 5.402], [9.42, 3.087, 6.152], [0.948, 4.583, 7.106], [9.185, 1.55, 6.711], [3.348, 5.159, 8.289], [5.81, 6.622, 10.35], [7.209, 9.273, 7.737], [2.166, 7.961, 5.998], [6.603, 1.599, 12.474], [10.382, 8.634, 9.213], [8.033, 4.991, 13.094], [1.078, 0.036, 7.473], [4.611, 9.432, 7.581], [5.838, 8.989, 8.535], [5.655, 7.423, 8.924], [-0.458, 3.308, 18.036], [2.168, 1.782, 19.439], [0.964, 5.1, 23.659], [8.538, 6.144, 16.701], [0.24, 8.569, 19.982], [3.403, 1.591, 23.709], [9.363, 10.125, 16.464], [7.738, 5.212, 19.832], [0.999, 3.353, 21.703], [5.311, 2.006, 17.211], [0.963, 1.6, 23.656], [6.216, 8.594, 23.66], [-0.223, 1.516, 20.133], [4.841, 5.094, 22.186], [-0.408, 5.096, 22.184], [7.509, 6.843, 23.284], [5.013, 8.355, 20.07], [6.331, 3.418, 19.528], [7.702, 8.534, 19.657], [1.012, 6.744, 19.59], [7.701, 10.496, 17.452], [3.406, 5.093, 23.71], [4.84, 1.592, 22.187], [8.654, 1.596, 23.712], [5.343, 10.243, 18.366], [1.001, 10.344, 21.702], [1.92, 4.704, 18.669], [8.656, 5.095, 23.71], [-0.078, 6.588, 17.832], [2.565, 3.886, 15.516], [8.972, 3.348, 21.894], [2.808, 9.934, 18.781], [0.9, 2.26, 15.03], [7.507, 10.343, 23.285], [8.977, 10.348, 21.896], [3.724, 3.343, 21.896], [6.932, 10.382, 19.63], [-0.189, 5.097, 20.064], [6.251, 6.845, 21.701], [8.975, 6.845, 21.89], [2.775, 7.092, 18.886], [6.523, 6.877, 19.702], [3.11, 7.49, 16.363], [6.509, 5.709, 16.346], [7.506, 3.345, 23.287], [3.726, 10.342, 21.894], [6.252, 10.339, 21.703], [6.215, 5.097, 23.657], [0.965, 8.594, 23.653], [5.981, 10.659, 16.406], [1.002, 6.842, 21.698], [0.827, 3.247, 19.547], [9.676, 8.196, 16.162], [3.726, 6.842, 21.894], [-0.41, 1.598, 22.186], [4.695, 7.943, 14.57], [0.178, 10.517, 17.74], [5.187, 5.089, 20.043], [0.952, 10.471, 19.541], [3.747, 1.242, 18.401], [8.657, 8.593, 23.706], [7.489, 1.762, 19.684], [-0.408, 8.594, 22.182], [4.844, 8.592, 22.187], [2.256, 6.842, 23.282], [2.256, 3.344, 23.285], [3.406, 8.592, 23.71], [9.002, 4.881, 18.307], [2.257, 10.341, 23.284], [6.249, 3.343, 21.704], [6.212, 1.593, 23.657], [4.08, 8.429, 18.277], [4.71, 4.93, 16.679], [2.812, 5.501, 17.055], [1.979, 2.629, 15.776], [3.956, 8.282, 15.64], [-0.257, 1.856, 14.413], [4.635, 3.165, 15.6], [9.564, 7.064, 16.842], [6.645, 9.34, 15.045], [6.785, 6.974, 14.835], [4.861, 1.915, 19.95], [6.101, 8.117, 14.761], [9.46, 0.908, 14.987], [4.26, 9.461, 16.34], [7.158, 4.177, 17.661], [5.397, 1.316, 14.748], [6.815, 4.442, 13.434], [6.378, 4.259, 14.712], [6.049, 4.025, 12.366], [2.675, 1.836, 16.65], [5.812, 7.131, 17.752]]}, "run_times": ["melt and quench of 2 cells with the learned potential PET-MAD, 64 runs (164 atoms): 2,029 to 5,369 s each on 4 vCPUs (AMD EPYC, Intel Xeon).", "r²SCAN relaxation, 127 runs (164 atoms): 110 to 740 s each on 16 vCPUs (AMD EPYC, Intel Xeon).", "HSE06 single point, 4 runs (164 atoms): 589 to 679 s each on 16 vCPUs (AMD EPYC)."]}